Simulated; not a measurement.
{"formula": "Ti3Sn2V(PO4)6", "space_group": "R3", "property": "Mössbauer parameters", "of": {"nucleus": "119Sn"}, "method": {"name": "r²SCAN", "program": "dft", "known_error": "In our tests its isomer shifts missed 27 measured ones by 0.12 mm/s on average, and its splittings were typically a quarter off, and too large for tin(II)."}, "notes": ["The parameters are for atoms at rest. Velocities are for the γ ray of 23.87 keV. They are calculated without the U, on the structure and in the magnetic order that r²SCAN+U gave. The splitting has the sign of eQVzz, for the excited level's tabulated quadrupole moment Q of −132 mb (Stone, IAEA, INDC(NDS)-0833, 2021). A site's number counts its element's sites in the structure's order.", "The hyperfine field rests on the calculated magnetic order, leaves out its orbital and dipolar parts, and isn't given as a value. At Sb in Pd₂MnSb it was 15% too large (Phys. Rev. C 13, OSTI 7362589).", "The isomer shift is against CaSnO₃ or SnO₂, from the density at the nucleus by a straight line that is fitted to the measured shifts of 27 sites. How well it ranks similar crystals hasn't been tested.", "Spin–orbit coupling is left out, which can move the gradients at and beside Sn. In our tests it moved some heavy elements' by next to nothing, and Bi's in Bi₂Se₃ by over half.", "The gradients are those of the magnetic state, whose order, uneven filling of the orbitals or slight distortion can give a site a gradient or an asymmetry that the structure's symmetry forbids.", "The remaining notes are on the crystal's structure and ground state.", "In our tests on oxides, the gap in r²SCAN with a U missed measured ones by 0.5 eV on average, and was about as often too wide as too narrow.", "r²SCAN+U can choose the wrong magnetic order, or give one to a crystal that really has none."], "caution": "The crystal's structure or ground state is in some doubt; see the notes after the results.", "structure": {"cell": {"a": 8.417, "c": 23.349}, "sites": [["Ti", "3a", 0, 0, 0], ["Ti", "3a", 0, 0, 0.2072], ["Ti", "3a", 0, 0, 0.5067], ["Sn", "3a", 0, 0, 0.3719], ["Sn", "3a", 0, 0, 0.8292], ["V", "3a", 0, 0, 0.6951], ["P", "9b", -0.0008, 0.7163, 0.1024], ["P", "9b", 0.0455, 0.3781, 0.2693], ["O", "9b", -0.0067, 0.1797, 0.2554], ["O", "9b", 0.0472, 0.8386, 0.0502], ["O", "9b", 0.0592, 0.8559, 0.7602], ["O", "9b", 0.0452, 0.2197, 0.5478], ["O", "9b", 0.1487, 0.6784, 0.8246], ["O", "9b", 0.1864, 0.4444, 0.3178], ["O", "9b", 0.1748, 0.4617, 0.6212], ["O", "9b", 0.1504, 0.6629, 0.1082]], "relaxed_in": "r²SCAN+U (U = 1.4 eV on Ti and 1 eV on V)", "starting_structure": "a calculated one from the Materials Project"}, "values": {"sites": {"Sn1": {"isomer_shift_mm_per_s": 3.88, "quadrupole_splitting_mm_per_s": 1.76, "Vzz_1e21_V_per_m2": -21.2, "asymmetry": 0, "Vzz_axis": "along c", "contact_hyperfine_field_T": null}, "Sn2": {"isomer_shift_mm_per_s": 3.68, "quadrupole_splitting_mm_per_s": 1.95, "Vzz_1e21_V_per_m2": -23.5, "asymmetry": 0, "Vzz_axis": "along c", "contact_hyperfine_field_T": null}}, "mean_isomer_shift_mm_per_s": 3.78}, "ground_state": {"method": "r²SCAN+U", "program": "dft", "energy_above_hull_meV_per_atom": 6, "magnetic_order": "ferromagnetic", "kind_of_order_is_decided_in_this_method": false}, "notes_on_the_results": {"notes": ["At Sn1 the calculation gives a contact hyperfine field of −0.2 T, counted as positive along the crystal's net spin moment.", "At Sn2 the calculation gives a contact hyperfine field of −0.7 T, counted as positive along the crystal's net spin moment.", "By Löwdin's projections, Sn1's valence shell holds 1.86 s and 1.05 p electrons, of which the p orbital along the axis of Vzz holds 0.50 electrons, and the two across it 0.27 each on average; Sn2's valence shell holds 1.83 s and 1.09 p electrons, of which the p orbital along the axis of Vzz holds 0.54 electrons, and the two across it 0.28 each on average. These counts move charge from anions to cations, so they compare only between sites with like neighbours, and to about 0.03 electron. In our tests such counts followed large changes of a gradient, but not always those of about 10%. In a few test crystals an s electron was worth about +3.6 mm/s of shift, and a p electron −0.4.", "The remaining notes are on the crystal's structure and ground state.", "The magnetic order is undecided, since the lowest states are too close to rank with confidence.", "The magnetic order is in doubt, since the runs that ranked the orders may have filled the orbitals differently.", "The electrons with a U may settle in several states, and this is the lowest that a search found in this cell."]}, "run_times": {"this_property": ["r²SCAN single point, 3 runs (36 atoms, spin-polarised): from 24 s (25 k-points) to 87 s (98 k-points) on 16 vCPUs (AMD EPYC), summing to 3.1 min.", "r²SCAN single point with electric field gradients (36 atoms, 98 k-points, spin-polarised): 74 s on 16 vCPUs (AMD EPYC).", "Together these used 69 vCPU-minutes."]}}